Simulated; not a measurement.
{"formula": "Na2BiNpSe4", "space_group": "P2/m", "property": "effective masses", "method": {"name": "r²SCAN+rVV10 without spin–orbit coupling or phonons, as the bare bands' conductivity masses, averaged over each edge's carriers at 300 K", "program": "The DFT code and BoltzTraP2 26.3.1", "known_error": "We have no test on magnets or on f bands, whose masses depend strongly on the functional."}, "notes": ["A carrier's mass is the harmonic mean over directions.", "The distance to the next band is the least at one k-point, among the states within 0.1 eV of the edge.", "The moments are held in their order, which a real crystal may have lost at 300 K. Another order, even of nearly the same energy, can halve or double a heavy mass.", "Values are capped at 50 mₑ. A heavier mass is only rough, and the interpolation's noise can make it far too light.", "In reality an actinide's 5f bands are much changed by spin–orbit coupling and by correlation, which are left out, so the figures for any edge that is made of them are only a rough guide.", "The remaining notes are on the crystal's structure and ground state.", "A partly filled 5f shell has several states in r²SCAN, and a calculation can end in one that is up to 0.1 eV per atom above the lowest, with another gap and another ranking of the magnetic orders.", "The ground state's moments on neptunium are the spins alone, without the orbital moments that spin–orbit coupling brings. The real moments on neptunium, and their order, may be quite different, or they may vanish.", "r²SCAN puts the filled 5f levels of neptunium too high and the empty ones too low, so the real gap may be much wider than r²SCAN's.", "The ground state's two gaps alone don't show whether spin–orbit coupling has inverted the bands.", "With spin–orbit coupling a gap in r²SCAN+rVV10 is usually too narrow, unless the bands are inverted, so it needn't be nearer the real one than the gap without.", "r²SCAN+rVV10 can choose the wrong magnetic order, or give one to a crystal that really has none."], "caution": "Some of these results are doubtful; see the notes after them.", "structure": {"cell": {"a": 7.292, "b": 4.213, "c": 7.335, "beta": 109.44}, "sites": [["Na", "1a", 0, 0, 0], ["Na", "1e", 0.5, 0.5, 0], ["Bi", "1f", 0, 0.5, 0.5], ["Np", "1g", 0.5, 0, 0.5], ["Se", "2m", 0.2475, 0, 0.7414], ["Se", "2n", 0.2536, 0.5, 0.2592]], "relaxed_in": "r²SCAN+rVV10", "starting_structure": "a calculated one from the Alexandria database"}, "values": {"electron_mass_mₑ": 0.36, "electron_masses_by_direction_mₑ": {"along b": 0.19, "at 4° from a": 0.5, "at 4° from the normal to the ab plane": 0.9}, "electron_density_of_states_mass_mₑ": 0.64, "effective_density_of_conduction_states_at_300_K_per_cm3": 1.3e+19, "distance_to_the_next_conduction_band_of_its_spin_eV": 0.08, "hole_mass_mₑ": 1.3, "hole_masses_by_direction_mₑ": {"along b": 0.45, "along c": 16, "normal to the bc plane": "over 50"}, "hole_density_of_states_mass_mₑ": 3.2, "effective_density_of_valence_states_at_300_K_per_cm3": 1.4e+20, "distance_to_the_next_valence_band_of_its_spin_eV": 0.08}, "ground_state": {"method": "r²SCAN+rVV10", "program": "dft", "energy_above_hull_meV_per_atom": 5, "magnetic_order": "antiferromagnetic", "kind_of_order_is_decided_in_this_method": false}, "notes_on_the_results": {"notes": ["Spin–orbit coupling, which is left out, takes much of r²SCAN+rVV10's gap, so the real masses may be far from these, and even several times lighter.", "Holes: 0.45 mₑ along b, 15.9 along c and over 5100 normal to the bc plane, with a harmonic mean of 1.32. Their density-of-states mass, with all bands and valleys, is 3.21 mₑ. At the edge's own wavevector, the next band of its spin lies 0.18 eV lower. Among the states within 0.1 eV of the edge, that vertical distance falls to about 0.08 eV.", "The gap of these bands, 0.76 eV, is well under HSE06's, 1.60, so a light band's mass is probably too light.", "The magnetic cell is twice as large as the crystal's primitive cell. That folds the bands, so the next band can be the same one, brought from another wavevector.", "The remaining notes are on the crystal's structure and ground state.", "The magnetic order is undecided, since the lowest states are too close to rank with confidence."]}, "run_times": {"this_property": ["r²SCAN+rVV10 single point with band energies, 7 runs (16 atoms, 144 k-points, spin-polarised): from 3.0 min (bands at 44 k-points) to 11 min (bands at 320 k-points) on 16 vCPUs, summing to 51 min.", "BoltzTraP2, band interpolation and Boltzmann transport (16 atoms, 10 bands, 668 irreducible k-points): 22 s on 4 vCPUs (Intel Xeon).", "Together these used 14 vCPU-hours."]}}